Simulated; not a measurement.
{"material": "P4/mmm SrNb₄O₆(001) on Im-3m Ta(100)", "family": "joints between two conductors", "design": {"substrate": "Ta", "film": "SrNb4O6", "fit": 1}, "method": "One abrupt interface between two stoichiometric slabs in vacuum, at 0 K, with the film strained to the substrate. Indices are on the axes of each space group's standard setting. Each crystal was relaxed beforehand in r²SCAN+rVV10 in VASP. The learned potential PET-MAD ranked its faces and endings, and with D3 chose the arrangement, and but for magnetic metals and some other magnets set the film's thinning and inner displacements and each slab's far face, which DFT holds as they are. r²SCAN+rVV10 in our DFT code (PAW, 480 eV, dipole correction) relaxed up to 6 Å on each side of the interface, and the same atoms of each slab alone, for up to three pairs of endings. The values are those of the pair with the highest work of separation less the cost of its two cuts, which is the potential's less what the bare slabs gain in DFT.", "check_against_measurements": {"summary": "The works were compared with published values for 30 pairs. The 6 pairs of solid elements, whose values rest on estimated surface energies, were 0.27 J/m² off (root mean square), but the 24 of a metal on a carbide, nitride or boride, mostly measured as liquid drops and then raised by 28% (the median by which the solid metals' calculated surface energies exceed their liquids' measured surface tensions), were 1.3 J/m² too high on average, and their differences hardly beat predicting none (1.15 against 1.26 J/m²). The work functions of 41 faces, nearly all of elements, were 0.31 eV off, and 0.11 eV too low on average. Works between other compounds, and the distance, are unchecked. About a fifth of the library was added after this comparison: most of its magnets, ordered alloys and semimetals, every crystal of over 24 atoms, and those with Pr, Nd or a noble gas.", "properties": {"work of separation": {"bar": "missed, with an error in a change of 1.18 J/m², against a bar of 0.45 and 1.44 for predicting no change", "least_change_taken_as_resolved": "1.45 J/m²"}, "contact potential": {"bar": "missed, with an error in a change of 0.41 eV, against a bar of 0.30 and 0.82 for predicting no change", "least_change_taken_as_resolved": "0.45 eV"}}}, "warnings": ["Nothing tests how far the two crystals would react in time, or whether this interface could be grown. Other faces, endings or oxygen contents can give very different values."], "substrate": {"formula": "Ta", "space_group": "Im-3m", "lattice_lengths_A": [3.294, 3.294, 3.294], "face": "(100)", "cells_in_the_ending": 1, "outer_planes_before_relaxing": "Ta, Ta at 1.6 Å", "bare_work_function_eV": 3.92}, "film": {"formula": "SrNb4O6", "space_group": "P4/mmm", "lattice_lengths_A": [4.162, 4.162, 16.19], "face": "(001)", "cells_in_the_ending": 1, "outer_planes_before_relaxing": "NbO₂, Nb₂O at 2.2 Å", "on_the_relaxed_bare_face": "each element's outermost atom lies at a depth of 0.0 Å for O, 0.1 Å for Nb and 10.2 Å for Sr", "note": "The lattice lengths are the unstrained crystal's, and the bare levels the strained film's.", "bare_work_function_eV": 2.97}, "fit": "5 cells of SrNb₄O₆(001) on 8 of Ta(100), with [2-10] along [01-1], in 86.8 Å² and 166 atoms; the film is strained by +0.1% and +0.1% in the plane and +0.1% along its normal", "values": {"work_of_separation_J_per_m2": 2.26, "shortest_distance_across_A": 2.15, "contact_potential_eV": -0.96}, "standard_errors": {}, "definitions": {"work_of_separation_J_per_m2": "The energy to part the interface into two relaxed slabs, with the film still strained.", "shortest_distance_across_A": "The shortest distance between an atom of the substrate and one of the film.", "contact_potential_eV": "The film's work function less the substrate's, on the bare faces that join."}, "search": ["the learned potential PET-MAD, with D3's dispersion, relaxed 32 placings of 2 pairs of endings, and has a work of separation of 2.48 J/m² for this one", "SrNb₄O₆ ends, before relaxing and in one cell of its face, in NbO₂, Nb₂O at 2.2 Å"], "other_endings": ["in the same DFT with SrNb₄O₆ ending in SrO, NbO₂ at 2.0 Å, which ranks 0.70 J/m² behind: contact potential −2.07 eV and work of separation 1.55 J/m², with a bare work function of 1.86 eV for SrNb₄O₆ and O–Ta nearest across (its joined cell's furthest atom, of O, moved 0.69 Å)"], "bonding": "shortest distance across 2.15 Å (O–Ta, the film's atom first); contacts within 1.17 times their covalent radii and 0.7 Å of both atoms' shortest: O–Ta 9.2 per nm² at 2.15–2.16 Å, Nb–Ta 5.8 per nm² at 2.64–3.37 Å", "structure": {"cell_A": [[6.588, 6.588, 0.0], [-6.588, 6.588, 0.0], [0.0, 0.0, 40.32]], "symbols": "Ta Ta Ta Ta Ta Ta Ta Ta Ta Ta Ta Ta Ta Ta Ta Ta Ta Ta Ta Ta Ta Ta Ta Ta Ta Ta Ta Ta Ta Ta Ta Ta Ta Ta Ta Ta Ta Ta Ta Ta Ta Ta Ta Ta Ta Ta Ta Ta Ta Ta Ta Ta Ta Ta Ta Ta Sr O Nb O O O Sr O O Nb Nb Nb O Nb O O O Nb Nb Nb O O Sr O Nb O O O Sr O O Nb Nb Nb O Nb O O O Nb Nb Nb O O Sr O Nb O O O Sr O O Nb Nb Nb O Nb O O O Nb Nb Nb O O Sr O Nb O O O Sr O O Nb Nb Nb O Nb O O O Nb Nb Nb O O Sr O Nb O O O Sr O O Nb Nb Nb O Nb O O O Nb Nb Nb O O", "substrate_atoms": 56, "positions_from_the_learned_potential_A": [[3.29, 9.88, 7.11], [-1.65, 4.94, 8.55], [3.29, 9.88, 10.22], [-1.65, 4.94, 11.9], [-3.25, 3.25, 13.5], [-1.65, 4.95, 15.2], [-2.95, 3.07, 16.79], [-3.3, 6.59, 7.11], [-1.65, 8.23, 8.55], [-3.3, 6.59, 10.22], [-1.65, 8.24, 11.9], [-3.34, 6.54, 13.5], [-1.8, 8.27, 15.19], [-3.52, 6.26, 16.79], [6.58, 6.59, 7.11], [1.64, 1.64, 8.55], [-0.0, 13.17, 10.22], [-4.94, 8.24, 11.9], [-0.0, 13.15, 13.53], [1.65, 1.65, 15.17], [0.02, 0.05, 16.83], [-0.01, 3.29, 7.11], [1.64, 4.94, 8.55], [-0.0, 3.29, 10.22], [1.65, 4.94, 11.9], [0.05, 3.35, 13.5], [1.67, 5.1, 15.19], [0.23, 3.64, 16.79], [-0.01, 6.59, 7.11], [1.64, 8.23, 8.55], [-0.0, 6.59, 10.22], [1.65, 8.24, 11.9], [-0.05, 6.64, 13.5], [1.65, 8.24, 15.17], [-0.33, 6.83, 16.79], [-0.01, 9.88, 7.11], [1.64, 11.53, 8.55], [-0.0, 9.88, 10.22], [1.65, 11.53, 11.9], [-0.03, 9.89, 13.53], [1.62, 11.38, 15.19], [0.03, 9.86, 16.83], [3.29, 3.29, 7.11], [4.94, 4.94, 8.55], [-3.3, 9.88, 10.22], [4.94, 4.94, 11.9], [3.3, 3.32, 13.53], [4.94, 4.94, 15.35], [-3.32, 9.85, 16.83], [3.29, 6.59, 7.11], [4.94, 8.23, 8.55], [3.29, 6.59, 10.22], [4.94, 8.24, 11.9], [3.32, 6.58, 13.53], [-1.49, 1.62, 15.18], [3.26, 6.62, 16.83], [3.65, 7.59, 32.85], [-1.66, 11.5, 33.21], [-1.63, 11.53, 31.27], [5.61, 6.92, 31.27], [2.98, 5.61, 31.27], [-1.64, 11.52, 29.32], [3.64, 7.59, 29.09], [5.61, 6.92, 27.38], [2.98, 5.6, 27.38], [-1.63, 11.53, 27.2], [5.61, 6.92, 25.25], [2.98, 5.6, 25.26], [3.64, 7.58, 25.17], [-1.64, 11.53, 23.11], [5.59, 6.93, 23.11], [2.97, 5.59, 23.11], [3.65, 7.58, 21.08], [5.64, 6.95, 20.98], [2.95, 5.63, 20.98], [-1.64, 11.54, 18.68], [5.87, 6.8, 18.84], [3.09, 5.87, 18.84], [-5.57, 6.28, 32.85], [2.29, 10.19, 33.21], [2.32, 10.22, 31.27], [-3.61, 5.6, 31.27], [0.34, 10.88, 31.27], [2.31, 10.2, 29.32], [-5.58, 6.27, 29.09], [-3.61, 5.6, 27.38], [0.34, 10.87, 27.38], [2.32, 10.21, 27.2], [-3.61, 5.6, 25.25], [0.34, 10.87, 25.26], [-5.59, 6.26, 25.17], [2.32, 10.23, 23.07], [-3.6, 5.61, 23.1], [0.34, 10.89, 23.11], [-5.59, 6.25, 21.09], [-3.62, 5.6, 20.95], [0.37, 10.84, 20.98], [2.22, 10.23, 18.98], [-3.66, 5.68, 18.84], [0.21, 10.6, 18.84], [2.33, 3.64, 32.85], [-2.98, 7.55, 33.21], [-2.95, 7.58, 31.27], [-2.29, 9.55, 31.27], [-4.93, 8.25, 31.27], [-2.96, 7.57, 29.32], [2.32, 3.63, 29.09], [-2.3, 9.56, 27.38], [-4.93, 8.24, 27.38], [-2.95, 7.58, 27.2], [-2.29, 9.56, 25.25], [-4.93, 8.24, 25.26], [2.32, 3.63, 25.17], [-2.94, 7.58, 23.08], [-2.29, 9.55, 23.11], [-4.93, 8.24, 23.18], [2.31, 3.64, 21.09], [-2.33, 9.53, 20.98], [-4.93, 8.24, 21.06], [-2.94, 7.67, 18.98], [-2.58, 9.69, 18.84], [-4.93, 8.23, 19.07], [-0.3, 8.91, 32.85], [0.98, 6.23, 33.21], [1.0, 6.26, 31.27], [1.66, 8.23, 31.27], [-0.97, 6.93, 31.27], [0.99, 6.25, 29.32], [-0.31, 8.9, 29.09], [1.66, 8.24, 27.38], [-0.97, 6.92, 27.38], [1.0, 6.26, 27.2], [1.66, 8.24, 25.25], [-0.98, 6.92, 25.26], [-0.32, 8.9, 25.17], [1.0, 6.25, 23.07], [1.65, 8.24, 23.18], [-0.98, 6.91, 23.1], [-0.34, 8.9, 21.08], [1.66, 8.24, 21.06], [-0.97, 6.93, 20.96], [1.09, 6.25, 18.98], [1.65, 8.24, 19.07], [-0.91, 6.96, 18.84], [-1.62, 4.96, 32.85], [-0.34, 2.28, 33.21], [-0.31, 2.31, 31.27], [0.34, 4.28, 31.27], [-2.29, 2.97, 31.27], [-0.32, 2.3, 29.32], [-1.63, 4.95, 29.09], [0.34, 4.29, 27.38], [-2.29, 2.97, 27.38], [-0.32, 2.31, 27.2], [0.34, 4.28, 25.25], [-2.29, 2.97, 25.26], [-1.63, 4.94, 25.17], [-0.33, 2.31, 23.07], [0.32, 4.29, 23.1], [-2.3, 2.98, 23.1], [-1.64, 4.94, 20.99], [0.34, 4.28, 20.96], [-2.3, 2.96, 20.95], [-0.33, 2.22, 18.98], [0.37, 4.21, 18.84], [-2.37, 2.93, 18.84]], "relaxed_positions_A": [[3.29, 9.88, 7.11], [-1.65, 4.94, 8.55], [3.29, 9.88, 10.22], [-1.65, 4.94, 11.9], [-3.27, 3.27, 13.52], [-1.65, 4.94, 15.19], [-2.97, 3.06, 16.81], [-3.3, 6.59, 7.11], [-1.65, 8.23, 8.55], [-3.3, 6.59, 10.22], [-1.65, 8.24, 11.9], [-3.32, 6.56, 13.52], [-1.74, 8.26, 15.15], [-3.53, 6.27, 16.81], [6.58, 6.59, 7.11], [1.64, 1.64, 8.55], [-0.0, 13.17, 10.22], [-4.94, 8.24, 11.9], [-0.02, 13.17, 13.54], [1.65, 1.65, 15.16], [-0.04, 0.12, 16.86], [-0.01, 3.29, 7.11], [1.64, 4.94, 8.55], [-0.0, 3.29, 10.22], [1.65, 4.94, 11.9], [0.03, 3.32, 13.52], [1.68, 5.04, 15.15], [0.24, 3.61, 16.81], [-0.01, 6.59, 7.11], [1.64, 8.23, 8.55], [-0.0, 6.59, 10.22], [1.65, 8.24, 11.9], [-0.02, 6.62, 13.52], [1.65, 8.24, 15.16], [-0.31, 6.83, 16.81], [-0.01, 9.88, 7.11], [1.64, 11.53, 8.55], [-0.0, 9.88, 10.22], [1.65, 11.53, 11.9], [-0.01, 9.9, 13.54], [1.62, 11.44, 15.15], [0.12, 9.93, 16.86], [3.29, 3.29, 7.11], [4.94, 4.94, 8.55], [-3.3, 9.88, 10.22], [4.94, 4.94, 11.9], [3.32, 3.3, 13.54], [4.94, 4.94, 15.31], [-3.25, 9.77, 16.86], [3.29, 6.59, 7.11], [4.94, 8.23, 8.55], [3.29, 6.59, 10.22], [4.94, 8.24, 11.9], [3.3, 6.57, 13.54], [-1.55, 1.62, 15.15], [3.18, 6.54, 16.86], [3.64, 7.59, 32.87], [-1.67, 11.5, 33.22], [-1.64, 11.53, 31.28], [5.61, 6.91, 31.28], [2.97, 5.61, 31.28], [-1.65, 11.52, 29.33], [3.63, 7.59, 29.1], [5.6, 6.92, 27.39], [2.97, 5.6, 27.39], [-1.64, 11.53, 27.22], [5.6, 6.92, 25.27], [2.97, 5.6, 25.27], [3.63, 7.58, 25.18], [-1.64, 11.53, 23.11], [5.61, 6.91, 23.14], [2.97, 5.61, 23.14], [3.64, 7.58, 21.08], [5.62, 6.91, 21.02], [2.98, 5.62, 21.02], [-1.64, 11.53, 18.68], [5.85, 6.8, 18.9], [3.08, 5.85, 18.9], [-5.58, 6.28, 32.87], [2.29, 10.19, 33.22], [2.31, 10.22, 31.28], [-3.62, 5.6, 31.28], [0.33, 10.88, 31.28], [2.3, 10.2, 29.33], [-5.59, 6.27, 29.1], [-3.62, 5.6, 27.39], [0.33, 10.87, 27.39], [2.31, 10.21, 27.22], [-3.62, 5.6, 25.27], [0.33, 10.87, 25.27], [-5.59, 6.26, 25.18], [2.31, 10.23, 23.11], [-3.62, 5.61, 23.13], [0.33, 10.87, 23.14], [-5.6, 6.25, 21.08], [-3.63, 5.6, 20.99], [0.32, 10.86, 21.02], [2.23, 10.24, 18.98], [-3.65, 5.67, 18.88], [0.22, 10.62, 18.9], [2.33, 3.64, 32.87], [-2.99, 7.55, 33.22], [-2.96, 7.58, 31.28], [-2.3, 9.55, 31.28], [-4.94, 8.24, 31.28], [-2.97, 7.57, 29.33], [2.31, 3.63, 29.1], [-2.31, 9.56, 27.39], [-4.94, 8.24, 27.39], [-2.96, 7.58, 27.22], [-2.3, 9.55, 25.27], [-4.94, 8.24, 25.27], [2.31, 3.63, 25.18], [-2.95, 7.58, 23.11], [-2.31, 9.56, 23.14], [-4.94, 8.24, 23.18], [2.31, 3.64, 21.08], [-2.32, 9.57, 21.02], [-4.94, 8.24, 21.06], [-2.94, 7.65, 18.98], [-2.55, 9.67, 18.9], [-4.94, 8.24, 19.08], [-0.31, 8.91, 32.87], [0.97, 6.23, 33.22], [0.99, 6.26, 31.28], [1.65, 8.23, 31.28], [-0.98, 6.93, 31.28], [0.98, 6.25, 29.33], [-0.32, 8.9, 29.1], [1.65, 8.24, 27.39], [-0.98, 6.92, 27.39], [0.99, 6.26, 27.22], [1.65, 8.24, 25.27], [-0.98, 6.92, 25.27], [-0.32, 8.9, 25.18], [0.99, 6.25, 23.11], [1.65, 8.24, 23.18], [-0.98, 6.92, 23.13], [-0.34, 8.9, 21.08], [1.65, 8.24, 21.06], [-0.98, 6.93, 20.99], [1.07, 6.24, 18.98], [1.65, 8.24, 19.08], [-0.92, 6.95, 18.88], [-1.63, 4.96, 32.87], [-0.35, 2.28, 33.22], [-0.32, 2.31, 31.28], [0.34, 4.28, 31.28], [-2.3, 2.97, 31.28], [-0.33, 2.3, 29.33], [-1.64, 4.95, 29.1], [0.33, 4.29, 27.39], [-2.3, 2.97, 27.39], [-0.32, 2.31, 27.22], [0.33, 4.28, 25.27], [-2.3, 2.97, 25.27], [-1.64, 4.94, 25.18], [-0.34, 2.31, 23.11], [0.33, 4.28, 23.13], [-2.31, 2.97, 23.13], [-1.64, 4.94, 21.01], [0.34, 4.28, 20.99], [-2.3, 2.96, 20.99], [-0.35, 2.23, 18.98], [0.37, 4.22, 18.88], [-2.37, 2.93, 18.88]], "largest_force_eV_per_A": 0.066}, "run_times": ["structure search with the learned potential PET-MAD and D3 (166 atoms): 334 s on 16 vCPUs (AMD EPYC).", "r²SCAN+rVV10 relaxation of a slab in our DFT code, 4 runs (110 to 166 atoms): 829 to 4,177 s each on 16 vCPUs (Intel Xeon).", "r²SCAN+rVV10 single point of a slab in our DFT code, 2 runs (166 atoms): 180 s each on 60 vCPUs (AMD EPYC, Intel Xeon).", "r²SCAN+rVV10 relaxation of a slab in our DFT code, 2 runs (56 to 166 atoms): 24 to 613 s each on 16 vCPUs (AMD EPYC, Intel Xeon).", "r²SCAN+rVV10 single point of a slab in our DFT code, 2 runs (56 to 110 atoms): 34 to 269 s each on 16 vCPUs (Intel Xeon).", "r²SCAN+rVV10 single point of a slab in our DFT code (110 atoms): 692 s on 16 vCPUs (Intel Xeon)."]}